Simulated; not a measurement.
{"formula": "Na2TcI8", "space_group": "C2/m", "property": "magnetic ground state among collinear orders", "method": {"name": "r²SCAN+rVV10", "program": "dft", "known_error": "On insulators without a U in our tests, it told rightly whether a magnet has a net moment or is an antiferromagnet in 124 of 135, missed measured ordered moments by 0.4 μB on average, and gave an order to 9 of 22 that really have none. Its competing phases and elements may have used any of our builds. Put on one zero, their energies agreed within 0.13 meV per atom in nine of ten, but about one magnetic run in fifty ended in another state."}, "notes": ["The moments are spins alone, and a site's is that within a sphere whose radius is about 0.4 of its atom's shortest bond. That holds only a third to three quarters of a 4d or 5d ion's spin.", "The values with spin–orbit coupling rest on a further run, with no atom moved and the spins started along c. All the others leave it out.", "Without a U, the gap in r²SCAN+rVV10 of a compound with moments on an open d shell can be several times too narrow."], "caution": "Some of these results are doubtful; see the notes after them.", "structure": {"cell": {"a": 12.406, "b": 11.871, "c": 7.732, "beta": 124.87}, "sites": [["Na", "4i", 0.1699, 0, 0.6197], ["Tc", "2a", 0, 0, 0], ["I", "4i", 0.2662, 0, 0.3112], ["I", "4i", 0.4236, 0, 0.0806], ["I", "8j", 0.0342, 0.1632, 0.7854]], "relaxed_in": "r²SCAN+rVV10", "starting_structure": "a calculated one from the Alexandria database"}, "values": {"magnetic_order": "antiferromagnetic", "kind_of_order_is_decided_in_this_method": true, "net_moment_μB_per_formula_unit": 0.0, "site_moments_μB": {"Tc": [2.35, -2.35]}, "with_spin_orbit": {"sizes_of_spin_moments_μB": {"Tc": 2.34}}, "without_it_on_the_same_k_points": {"sizes_of_spin_moments_μB": {"Tc": 2.35}}, "list_of_orders": [{"order": "the ground state's order (spins opposed in all of the Tc–Tc pairs at 7.73 Å and half at 8.59 Å)", "energy_meV_per_magnetic_atom": -10.4}, {"order": "spins opposed in all of the Tc–Tc pairs at 7.73 Å and all at 8.59 Å", "energy_meV_per_magnetic_atom": -7.8}, {"order": "spins opposed in all of the Tc–Tc pairs at 7.73 Å and none at 8.59 Å", "energy_meV_per_magnetic_atom": -7.5}, {"order": "spins opposed in none of the Tc–Tc pairs at 7.73 Å and half at 8.59 Å", "energy_meV_per_magnetic_atom": -2.7}, {"order": "parallel spins", "energy_meV_per_magnetic_atom": 0}]}, "ground_state": {"method": "r²SCAN+rVV10", "program": "dft", "energy_above_hull_meV_per_atom": 82}, "notes_on_the_results": {"notes": ["By their coarse meshes of k-points, the list's energies can be several meV off.", "Spins are opposed in all of the Tc–Tc pairs at 7.73 Å and in half at 8.59 Å. The spins form alternating (1 1 −1) layers, 6.5 Å apart. With its spins parallel, the net moment is 3.00 μB per formula unit, which counts the spin outside the spheres too.", "This is the lowest state found from 11 collinear starts. The list's distances and energies, per Tc, are from rougher runs with fewer k-points, on the structure relaxed from parallel spins. With the full k-points, and relaxed only where that promised a gain, this state lies 9.0 meV per Tc below parallel spins. Relaxing this order promised next to no gain, so its structure is the one to which the parallel start relaxed. The list leaves out further states, from −1.2 up."]}}